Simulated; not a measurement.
{"formula": "Ni10GaB3", "space_group": "Fm-3m", "property": "relaxed structure and formation energy", "method": {"name": "r²SCAN", "program": "dft", "known_error": "On alloys and other crystals with few anions or none in our tests, it missed measured formation enthalpies by 0.05 eV per atom and volumes by 1.5% on average. Its competing phases and elements may have used any of our builds. Put on one zero, their energies agreed within 0.13 meV per atom in nine of ten, but about one magnetic run in fifty ended in another state."}, "notes": ["A learned potential took the relaxation's first steps, and DFT finished it. No distortion of lower symmetry was looked for, except any that an order of spins or orbitals brings, so the crystal may be unstable against one.", "The hull is built from a list of measured and predicted phases of these elements, in the same method. Most of those were relaxed by a learned potential and then loosely by DFT, which in a few left the potential's cell as it was.", "In our tests the cohesive energies of 22 transition metals missed by 0.4 eV per atom on average, and a compound carries its elements' errors in proportion.", "The states at the Fermi level are averaged over about 0.1 eV.", "A label such as Ni1 counts that element's sites, in the structure's order.", "Our list of phases has no other structure of this formula, so none was compared."], "values": {"formation_energy_eV_per_atom": -0.265, "energy_above_hull_meV_per_atom": 30, "cohesive_energy_eV_per_atom": 5.12, "band_gap_eV": 0.0, "states_at_fermi_level_per_eV_per_atom": 0.52, "unenhanced_sommerfeld_coefficient_mJ_per_K2_per_mol_of_atoms": 1.24, "density_g_per_cm3": 8.3, "volume_Å3_per_atom": 9.85, "magnetic_order": "none", "dimensions_of_bonding": 3, "is_polar": false, "nearest_neighbours_Å": {"Ni–B": 2.04, "Ni–Ga": 2.37}, "neighbours": {"Ni1": "3 B at 2.06 Å, 1 Ga at 2.37 Å and 9 Ni (3 at 2.44 and 6 at 2.59 Å)", "Ni2": "2 B at 2.04 Å (155° apart), 9 Ni (1 at 2.43, 4 at 2.44 and 4 at 2.59 Å) and 2 Ga at 2.85 Å", "Ga": "16 Ni (4 at 2.37 and 12 at 2.85 Å)", "B": "8 Ni (4 at 2.04 and 4 at 2.06 Å) [BNi₈ square antiprism]"}, "lowest_mixture_of_other_formulas": [{"formula": "Ni21Ga2B6", "space_group": "Fm-3m", "share_of_atoms": 0.753, "formation_energy_eV_per_atom": -0.289, "structure_is_from": "the Materials Project"}, {"formula": "Ni20Ga3B6", "space_group": "Fm-3m", "share_of_atoms": 0.188, "formation_energy_eV_per_atom": -0.319, "structure_is_from": "the Materials Project"}, {"formula": "Ni2B", "space_group": "I4/mcm", "share_of_atoms": 0.058, "formation_energy_eV_per_atom": -0.288, "structure_is_from": "the Materials Project"}], "energy_above_that_mixture_meV_per_atom": 30}, "structure": {"cell": {"a": 10.332}, "sites": [["Ni", "32f", 0.3822, 0.3822, 0.3822], ["Ni", "48h", 0, 0.1669, 0.1669], ["Ga", "8c", 0.25, 0.25, 0.25], ["B", "24e", 0.273, 0, 0]], "relaxed_in": "r²SCAN", "before_relaxation": {"source": "a calculated one from the Alexandria database", "space_group": "Fm-3m", "cell": {"a": 10.444}, "sites": [["Ni", "32f", 0.3823, 0.3823, 0.3823], ["Ni", "48h", 0, 0.1668, 0.1668], ["Ga", "8c", 0.25, 0.25, 0.25], ["B", "24e", 0.2731, 0, 0]]}}, "notes_on_the_results": {"notes": ["The formation energy is relative to ferromagnetic fcc Ni, α-Ga and α-rhombohedral B.", "No lower state came from starting with parallel or opposed spins."]}, "run_times": {"relaxation_and_ground_state": ["The learned potential PET-OMat, first guess at the structure, which DFT may not use (28 atoms): 11 s on 4 vCPUs (AMD EPYC).", "r²SCAN single point, 7 runs (28 atoms): from 18 s (5×5×5 k-mesh, light settings) to 32 s (5×5×5 k-mesh, spin-polarised, light settings) on 4 vCPUs (Intel Xeon), summing to 3.0 min.", "r²SCAN single point, 5 runs (spin-polarised, light settings): from 21 s to 77 s (both of those: 28 atoms, 5×5×5 k-mesh) on 16 vCPUs (Intel Xeon), summing to 4.2 min.", "r²SCAN relaxation (28 atoms, 5×5×5 k-mesh, 5 steps): 13 s on 16 vCPUs (Intel Xeon).", "r²SCAN single point with band energies (28 atoms, 6×6×6 k-mesh, bands at 47 k-points): 22 s on 16 vCPUs (Intel Xeon).", "Together these used 89 vCPU-minutes."]}}